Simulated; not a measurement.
{"property": "formation energy and charge levels of a defect in a 2D semiconductor or insulator", "host": "monolayer WSe₂ (2H)", "formula": "WSe2", "defect": "the atoms of NO on a site of Se", "symbol": "NO_Se", "series": ["Groups on a site of Se, in monolayer WSe₂, with what is put in changing", "Monolayers with NO on the site of an anion, with the host changing"], "method": "Plane-wave PAW DFT in our DFT code, on a free-standing monolayer that repeats only in its plane, with no symmetry and no vibrations. r²SCAN+rVV10 made 87 rough relaxations in a cell of 48 sites at one k-point, from different sites, remade bonds, random moves and net spins, and from the lowest neutral shapes among 120 relaxations in the learned potential PET-MAD and in another. r²SCAN+rVV10 relaxed the lowest few at each charge in the main cell of 108 sites at Γ, and HSE06, which has no dispersion here, relaxed the lowest few of those, and each charge's shape at the next. r²SCAN+rVV10 also tried HSE06's lowest. rev-vdW-DF2 relaxed only r²SCAN+rVV10's lowest, or failing that HSE06's. Each of these three functionals has its own lattice, which is held. Forces were brought under 0.025 eV/Å. The charges from −2 to +2 were tried. The screened hybrid is a single point on HSE06's structure. It is r²SCAN with a share of exact exchange that follows the sheet's calculated screening, from 6% at short range to 100% at long range. Spin–orbit coupling is only in the values that name it, which are single points with any moment along the normal. Each listed charge's lowest state in the main cell was tested by our DFT code's search for lower electronic states. A charged cell is corrected to a lone defect by our own form of the dielectric-slab correction (after Komsa and others, Phys. Rev. X 4, 031044), with r²SCAN+rVV10's static polarisabilities and the far atoms' potentials.", "lab_check_and_known_error": "This kind missed its lab check for levels, sites and ionisation energies, and passed it for the type of doping. The levels were measured by tunnelling in Mo and W dichalcogenides on substrates, while these sheets are free, and are themselves uncertain by 0.1 to 0.35 eV. With spin–orbit shifts added, HSE06's one-electron levels missed 21 measured depths by 0.30 eV on average (14% of the gap, against a mark of 10%), mostly by being shallower, and ordered 87% of clearly different pairs rightly. Its charge transition levels missed 12 by 0.29 eV (15%), the screened hybrid's by 0.27 (14%), and both ordered only 55% rightly. HSE06 had the measured type of doping in 24 of 26 cases, and the site, shape or spin in 10 of 14, some of them measured on thicker crystals, and two hosts' ionisation energies missed by 3% on average. Before doubtful measurements were set aside those were 25 of 29, 10 of 15 and, for three hosts, 6%. No formation energy was checked against a measurement. In r²SCAN+rVV10, and mostly in Mo and W dichalcogenides, a cell about twice as large moved formation energies and levels by 0.02 eV on average (under 1% of the mean energy or gap), though a shallow carrier's can move by 0.2. In that functional VASP repeated 49 formation energies to 0.02 eV on average (0.7% of their mean size), and 99 levels to under 0.01 eV (0.3% of the gap). In 59 cases from across this kind, a search with three times the starts found an HSE06 state that was over 0.1 eV lower (4% of a typical gap) at 10 of 195 charges, by up to 0.85 eV, though at none in a Mo or W dichalcogenide.", "definitions": "A defect counts as named while its guests stay near their sites and no other atom leaves its own by most of a bond. Other defects of the same atoms, such as swaps, weren't searched in full. Charge transition levels are thermodynamic, between the lowest shapes and spins found at each charge, and include the weakly screened energy of charging a sheet in vacuum. Of the band gaps, only the screened hybrid's and G₀W₀'s have that energy too, so a level just beyond another method's edge (a negative depth) can be inside a free sheet's gap. The screened hybrid's depths can be a few tenths of an eV too large, as its gap is mostly wider than G₀W₀'s and lacks spin–orbit coupling. A substrate or a dielectric would narrow the gap, and make donors and acceptors shallower. A carrier spreads over the cell if its mean weight on the outer half of the atoms is over 60% of that on all. A charge that is only such a carrier isn't counted, and a method that doesn't hold a charge has no value for its levels. A defect that is positive at mid-gap acts as a donor, and one that is negative as an acceptor, while a neutral one may still be a deep trap. There two charges are given where a level lies within 0.1 eV, and a neutral defect's spread carrier counts as given up. The screening length is 2π times the in-plane polarisability. One-electron levels are Kohn–Sham eigenvalues above that method's valence band, aligned by the far atoms with no charge correction. They're among the ten bands on either side of the last filled one, less those that spread over the cell. Without spin or spin–orbit coupling each holds two electrons. HSE06's solid reservoirs have r²SCAN+rVV10's cells, which are scaled to its own minimum unless they hold layers, chains or molecules. In a limit that is rich in one of the host's elements, the monolayer sets the other's, and no further compound is considered. A method in which the monolayer is unstable against its elements has no such limits. Heights count from the bent sheet, and nearest atoms are in Å from the defect's middle, with z along the normal. Moments are Hirshfeld's. A small v is a vacancy.", "notes": ["NO_Se(0) is counted, in r²SCAN+rVV10 and the runs that start from it, with another shape. There: One N lies in the sheet's middle plane, in a hollow, with 3 W at 1.98 (×2) and 2.00 Å. One O lies 0.68 Å inwards and 0.16 Å sideways from a site of Se, with 3 W at 2.00 and 2.17 (×2) Å.", "At the charge +2, r²SCAN+rVV10 didn't hold a further hole at the defect.", "At the charge -2, r²SCAN+rVV10 didn't hold a further electron at the defect.", "In HSE06 the charge +1 is stable over less than 0.15 eV, which is within the method's error."], "host_values": {"lattice_constants_Å": {"HSE06": [3.287], "r²SCAN+rVV10": [3.299], "rev-vdW-DF2": [3.304]}, "bonds_in_HSE06_Å": {"W–Se": [2.52]}, "band_gap_eV": {"HSE06": 2.08, "screened hybrid": 2.58, "r²SCAN+rVV10": 1.7, "rev-vdW-DF2": 1.6, "r²SCAN+rVV10 with spin–orbit coupling": 1.41, "G₀W₀ from r²SCAN, on HSE06's structure": 2.35}, "valence_band_from_the_vacuum_eV": {"HSE06": -5.47, "screened hybrid": -5.77, "r²SCAN+rVV10": -5.34, "rev-vdW-DF2": -5.31, "r²SCAN+rVV10 with spin–orbit coupling": -5.09}, "static_screening_length_in_r²SCAN+rVV10_Å": 44.1, "formation_energy_eV_per_formula_unit": {"HSE06": -1.94, "r²SCAN+rVV10": -1.62, "rev-vdW-DF2": -1.48}}, "formation_energy_when_neutral_eV": {"caution": "Some of these results are doubtful; see the notes after them.", "from N₂ gas, O₂ gas and solid Se (P3_121)": {"HSE06": 1.54, "r²SCAN+rVV10": 0.87, "rev-vdW-DF2": 0.64}, "on the two limits": "They are lower bounds, since a guest's own compounds with the host's elements may form first, which can raise them by several eV.", "W-rich, with N from N₂ gas and O from O₂ gas": {"HSE06": 0.56, "r²SCAN+rVV10": 0.06, "rev-vdW-DF2": -0.1}, "Se-rich, with N from N₂ gas and O from O₂ gas": {"HSE06": 1.54, "r²SCAN+rVV10": 0.87, "rev-vdW-DF2": 0.64}, "notes_on_the_results": {"caution": ["At the charge 0, r²SCAN+rVV10 has another shape or spin than HSE06, and rev-vdW-DF2 starts from that. In that shape the group has parted."]}}, "charge_with_the_Fermi_level_at_mid_gap": {"HSE06": "0", "screened hybrid": "0 or -1", "r²SCAN+rVV10": "0", "rev-vdW-DF2": "0 or -1"}, "charges_stable_within_the_gap": {"HSE06": [1, 0, -1], "screened hybrid": [1, 0, -1]}, "charge_transition_levels": [{"transition": "(+1/0)", "caution": "Some of these results are doubtful; see the notes after them.", "from_the_vacuum_eV": {"HSE06": -5.39, "screened hybrid": -5.45, "r²SCAN+rVV10": -5.47, "rev-vdW-DF2": -5.48, "r²SCAN+rVV10 with spin–orbit coupling": -5.46}, "above_the_valence_band_eV": {"HSE06": 0.09, "screened hybrid": 0.32, "r²SCAN+rVV10": -0.13, "rev-vdW-DF2": -0.17, "r²SCAN+rVV10 with spin–orbit coupling": -0.38}, "below_the_conduction_band_eV": {"HSE06": 1.99, "screened hybrid": 2.26, "r²SCAN+rVV10": 1.83, "rev-vdW-DF2": 1.77, "r²SCAN+rVV10 with spin–orbit coupling": 1.79}, "notes_on_the_results": {"caution": ["At the charge 0, r²SCAN+rVV10 has another shape or spin than HSE06, and rev-vdW-DF2 starts from that. In that shape the group has parted."]}}, {"transition": "(0/-1)", "caution": "Some of these results are doubtful; see the notes after them.", "from_the_vacuum_eV": {"HSE06": -4.31, "screened hybrid": -4.39, "r²SCAN+rVV10": -4.36, "rev-vdW-DF2": -4.44, "r²SCAN+rVV10 with spin–orbit coupling": -4.33}, "above_the_valence_band_eV": {"HSE06": 1.16, "screened hybrid": 1.37, "r²SCAN+rVV10": 0.99, "rev-vdW-DF2": 0.88, "r²SCAN+rVV10 with spin–orbit coupling": 0.76}, "below_the_conduction_band_eV": {"HSE06": 0.91, "screened hybrid": 1.2, "r²SCAN+rVV10": 0.71, "rev-vdW-DF2": 0.72, "r²SCAN+rVV10 with spin–orbit coupling": 0.65}, "notes_on_the_results": {"caution": ["At the charge 0, r²SCAN+rVV10 has another shape or spin than HSE06, and rev-vdW-DF2 starts from that. In that shape the group has parted."]}}], "agreement_of_the_methods": "HSE06, r²SCAN+rVV10 and rev-vdW-DF2 agree on the sign of the formation energy from the elements, and span 0.90 eV, or 58% of the largest. HSE06, screened hybrid, r²SCAN+rVV10 and rev-vdW-DF2 agree on its charge at mid-gap, though a level lies close to there. From the vacuum, the 4 functionals' (+1/0) levels span 0.09 eV, or 4% of HSE06's gap. From the vacuum, the 4 functionals' (0/-1) levels span 0.13 eV, or 6% of HSE06's gap.", "states": [{"charge": 1, "method": "HSE06", "net_spin_μB": 0, "structure": "One N lies 0.72 Å inwards and 0.17 Å sideways from a site of Se, with 1 O at 1.32 Å and 3 W at 2.05 (×2) and 2.08 Å. One O lies 0.29 Å outwards and 0.67 Å sideways from a site of Se, with 1 N at 1.32 Å and 1 W at 2.12 Å.", "Bader_charges_e": ["N -0.70", "O -0.60"], "one_electron_levels_in_the_gap_eV": {"HSE06": ["0.90: empty, 50% on W, 35% on Se, 8% on O, 6% on N"], "r²SCAN+rVV10 with spin–orbit coupling": ["0.31 (×2): empty"]}, "charge_correction_eV": 0.73, "nearest_atoms": ["N -0.36 -0.21 0.91", "O 0.36 0.21 1.92", "W -0.24 -1.99 -0.10", "W -1.84 0.79 -0.10", "W 1.29 0.74 0.09", "Se -0.21 -0.12 -1.83", "Se 3.12 -0.15 1.64", "Se 1.43 2.78 1.64", "Se -3.46 -0.14 1.60", "Se -1.85 -2.93 1.60", "Se -1.84 2.64 1.64", "Se 1.37 -2.92 1.64", "W -3.50 -2.02 -0.07"], "next_states_found": [{"higher_by_eV": {"HSE06": 0.4}, "net_spin_μB": 0, "structure": "One N lies in the sheet's middle plane, in a hollow, with 3 W at 2.01 Å. One O lies 0.69 Å inwards and 0.14 Å sideways from a site of Se, with 3 W at 2.02 and 2.14 (×2) Å."}, {"higher_by_eV": {"HSE06": 0.5}, "net_spin_μB": 0, "structure": "One N lies 0.57 Å inwards and 0.20 Å sideways from a site of Se, with 1 O at 1.24 Å and 3 W at 2.09 (×2) and 2.35 Å. One O lies 0.67 Å outwards and 0.11 Å sideways from a site of Se, with 1 N at 1.24 Å."}]}, {"charge": 0, "method": "HSE06", "net_spin_μB": 1, "structure": "One N lies 0.59 Å inwards and 0.07 Å sideways from a site of Se, with 1 O at 1.28 Å and 3 W at 2.11 (×2) and 2.19 Å. One O lies 0.68 Å outwards and 0.09 Å sideways from a site of Se, with 1 N at 1.28 Å.", "largest_moments_μB": ["O 0.52", "W 0.24", "N 0.13"], "Bader_charges_e": ["N -0.66", "O -0.45"], "one_electron_levels_in_the_gap_eV": {"HSE06": ["1.17: down, empty, 38% on O, 35% on W, 18% on Se, 10% on N"], "r²SCAN+rVV10 with spin–orbit coupling": ["1.02: empty"]}, "nearest_atoms": ["N 0.07 -0.04 1.00", "O -0.07 0.04 2.27", "W 1.58 0.92 -0.11", "W -0.01 -1.83 -0.11", "W -1.57 0.90 -0.09", "Se 0.00 0.00 -1.85", "Se 3.21 0.00 1.60", "Se 1.60 -2.79 1.60", "Se 1.61 2.77 1.61", "Se -1.60 -2.79 1.61", "Se -1.60 2.78 1.61", "Se -3.21 -0.01 1.61", "W 3.28 -1.90 -0.05"], "next_states_found": [{"higher_by_eV": {"HSE06": 0.21}, "net_spin_μB": 1, "structure": "One N lies in the sheet's middle plane, in a hollow, with 3 W at 1.98 Å. One O lies 0.69 Å inwards and 0.16 Å sideways from a site of Se, with 3 W at 2.00 and 2.16 (×2) Å."}, {"higher_by_eV": {"HSE06": 0.22}, "net_spin_μB": 1, "structure": "One N lies 0.73 Å inwards and 0.22 Å sideways from a site of Se, with 1 O at 1.34 Å and 3 W at 2.02 and 2.05 (×2) Å. One O lies 0.32 Å outwards and 0.59 Å sideways from a site of Se, with 1 N at 1.34 Å and 1 W at 2.12 Å."}]}, {"charge": -1, "method": "HSE06", "net_spin_μB": 0, "structure": "One N lies 0.57 Å inwards from a site of Se, with 1 O at 1.29 Å and 3 W at 2.14 Å. One O lies 0.71 Å outwards from a site of Se, with 1 N at 1.29 Å.", "Bader_charges_e": ["N -0.67", "O -0.64"], "one_electron_levels_in_the_gap_eV": {"HSE06": ["0.44 (×2): filled, 37% on O, 35% on W, 17% on Se, 10% on N"], "r²SCAN+rVV10 with spin–orbit coupling": ["0.32 (×2): filled", "0.38 (×2): filled"]}, "charge_correction_eV": 0.8, "nearest_atoms": ["N 0.00 0.00 1.00", "O 0.00 0.00 2.29", "W 0.00 -1.81 -0.14", "W -1.56 0.90 -0.14", "W 1.57 0.90 -0.14", "Se 0.00 0.00 -1.89", "Se -1.60 2.75 1.58", "Se 1.59 -2.76 1.59", "Se -1.58 -2.76 1.58", "Se 3.19 0.01 1.59", "Se 1.60 2.75 1.58", "Se -3.18 0.01 1.58"]}], "lowest_neutral_shapes_of_the_search": [{"method": "r²SCAN+rVV10, roughly, in the small cell", "above_the_lowest_eV": 0.0, "net_spin_μB": 1, "structure": "One N lies in the sheet's middle plane, in a hollow, with 3 W at 1.98 (×2) and 2.00 Å. One O lies 0.66 Å inwards and 0.16 Å sideways from a site of Se, with 3 W at 2.00 and 2.17 (×2) Å."}, {"method": "r²SCAN+rVV10, roughly, in the small cell", "above_the_lowest_eV": 0.11, "net_spin_μB": 1, "structure": "One N lies 0.59 Å inwards and 0.08 Å sideways from a site of Se, with 1 O at 1.28 Å and 3 W at 2.12 (×2) and 2.20 Å. One O lies 0.69 Å outwards and 0.06 Å sideways from a site of Se, with 1 N at 1.28 Å."}, {"method": "r²SCAN+rVV10, roughly, in the small cell", "above_the_lowest_eV": 0.27, "net_spin_μB": 1, "structure": "One N lies 0.73 Å inwards and 0.22 Å sideways from a site of Se, with 1 O at 1.35 Å and 3 W at 2.03 and 2.06 (×2) Å. One O lies 0.34 Å outwards and 0.59 Å sideways from a site of Se, with 1 N at 1.35 Å and 1 W at 2.13 Å."}], "run_times": ["r²SCAN+rVV10 single point in our DFT code (48 atoms): 18 s on 4 vCPUs (AMD EPYC).", "r²SCAN+rVV10 rough relaxations of the search, up to eight in turn, in our DFT code, 16 runs (49 atoms): 161 to 2,492 s each on 4 vCPUs (AMD EPYC, AMD EPYC 9755, Intel Xeon).", "relaxations with a learned potential, and not DFT (49 atoms): 8 s on one shared H100.", "relaxations with the learned potential PET-MAD, and not DFT (49 atoms): 123 s on 16 vCPUs (AMD EPYC).", "r²SCAN+rVV10 single point in our DFT code, 5 runs (108 to 109 atoms): 47 to 132 s each on 16 vCPUs (AMD EPYC).", "r²SCAN+rVV10 relaxation in our DFT code, 14 runs (109 atoms): 96 to 1,124 s each on 16 vCPUs (AMD EPYC, Intel Xeon).", "HSE06 single point in our DFT code (108 atoms): 17 s on one H200.", "HSE06 relaxation in our DFT code, 7 runs (109 atoms): 17 to 30 s each on one H200.", "HSE06 search for a lower electronic state in our DFT code, 3 runs (109 atoms): 63 to 67 s each on one H200.", "r²SCAN+rVV10 search for a lower electronic state in our DFT code, 4 runs (109 atoms): 319 to 588 s each on 16 vCPUs (AMD EPYC).", "screened hybrid single point in our DFT code (108 atoms): 36 s on one H200.", "screened hybrid single point with a search for a lower electronic state in our DFT code, 3 runs (109 atoms): 51 to 141 s each on one H200.", "rev-vdW-DF2 single point in our DFT code (108 atoms): 42 s on 16 vCPUs (AMD EPYC).", "rev-vdW-DF2 relaxation with a search for a lower electronic state in our DFT code, 3 runs (109 atoms): 107 to 303 s each on 16 vCPUs (AMD EPYC).", "r²SCAN+rVV10 spin–orbit single point in our DFT code (108 atoms): 15 s on one H200.", "r²SCAN+rVV10 spin–orbit single point with a search for a lower electronic state in our DFT code, 3 runs (109 atoms): 21 to 37 s each on one H200."]}